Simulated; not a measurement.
{"material": "amorphous Ta₃₈Ga₂₆Ti₂₂Si₁₄ oxide", "nominal_atomic_percent": {"Ga": 8.5, "O": 67.32, "Si": 4.58, "Ta": 12.42, "Ti": 7.19}, "how_its_cells_were_made": "The learned potential PET-MAD-S 1.6 cooled 6 melts of about 100 atoms (starting temperature 3800 to 4400 K) at 84 to 96 K/ps, with its pressure corrected to DFT's, to 45% of their starting temperature, and then to 300 K in a few ps. VASP, in r²SCAN+rVV10 without spin, then relaxed each glass's atoms and volume at 0 K. Springs kept the hot anions from pairing. So fast a quench leaves more disorder than a real glass has, and the composition may really crystallise or unmix.", "cell": "Number 5 of 6. One cell's values scatter about the glass's.", "atoms_in_the_cell": {"Ga": 8, "O": 68, "Si": 5, "Ta": 12, "Ti": 8}, "structure": {"method": "A learned potential's quench, last relaxed in r²SCAN+rVV10 by our DFT code.", "cubic_cell_side_angstrom": 11.108, "positions_angstrom": {"Ga": [[11.0, 3.59, 9.58], [9.05, 2.35, 2.74], [10.52, 3.01, 6.48], [8.92, 7.39, 0.57], [6.41, 5.04, 10.86], [5.48, 10.01, 9.29], [4.28, 5.28, 2.21], [4.91, 7.97, 6.94]], "O": [[5.63, 10.33, 4.29], [1.68, 8.03, 9.62], [7.4, 0.57, 5.77], [3.7, 9.78, 9.32], [9.42, 3.82, 10.45], [10.57, 9.49, 2.52], [8.98, 9.06, 5.97], [8.24, 7.6, 9.95], [0.0, 4.17, 7.83], [3.25, 4.69, 4.04], [7.51, 5.98, 0.91], [6.09, 8.49, 8.51], [5.07, 9.96, 1.78], [8.13, 9.09, 1.38], [6.87, 3.19, 10.92], [3.36, 6.81, 2.65], [7.31, 8.1, 3.92], [10.15, 6.88, 5.11], [4.68, 4.89, 0.39], [3.97, 7.05, 5.42], [9.71, 3.98, 2.72], [8.09, 5.73, 4.33], [5.74, 0.16, 10.67], [10.96, 1.75, 9.26], [0.31, 7.95, 6.84], [11.02, 6.36, 8.81], [7.63, 11.08, 2.82], [3.15, 1.92, 0.85], [9.91, 10.8, 11.07], [2.91, 8.81, 0.61], [10.51, 9.05, 8.89], [6.59, 7.22, 6.48], [4.32, 2.63, 9.75], [10.66, 7.62, 0.06], [0.93, 10.8, 7.64], [1.9, 10.83, 2.38], [1.9, 2.52, 3.29], [4.85, 1.37, 2.99], [6.22, 0.28, 8.26], [10.13, 0.89, 2.94], [8.87, 6.51, 7.25], [0.45, 10.25, 5.2], [10.32, 4.56, 5.51], [1.25, 3.45, 10.76], [5.75, 7.65, 2.09], [1.65, 5.85, 6.29], [5.91, 5.07, 2.95], [6.27, 2.62, 7.93], [4.18, 4.46, 6.94], [5.26, 2.26, 5.4], [3.2, 1.65, 7.31], [8.08, 1.56, 9.57], [3.35, 9.2, 3.69], [6.53, 5.61, 9.16], [7.53, 2.51, 3.7], [2.66, 4.39, 1.62], [8.7, 1.73, 1.01], [9.45, 10.97, 7.86], [3.84, 7.06, 8.09], [0.76, 1.94, 5.93], [4.2, 9.56, 6.35], [1.29, 7.8, 3.99], [8.92, 2.42, 6.98], [3.06, 0.28, 4.86], [2.82, 4.86, 9.36], [1.39, 10.54, 10.31], [9.37, 6.74, 2.36], [0.88, 5.19, 3.41]], "Si": [[0.09, 7.73, 9.67], [2.04, 4.12, 3.11], [2.48, 9.31, 10.21], [8.44, 2.61, 10.77], [4.09, 10.1, 4.86]], "Ta": [[3.08, 3.68, 10.83], [3.05, 1.22, 2.51], [8.2, 7.33, 5.52], [6.37, 1.24, 4.32], [6.63, 9.42, 2.64], [9.35, 10.77, 1.75], [10.9, 11.06, 9.44], [10.84, 6.01, 6.89], [10.06, 5.54, 3.63], [10.6, 9.57, 6.84], [1.04, 9.56, 3.56], [6.01, 1.71, 9.69]], "Ti": [[7.36, 7.05, 8.56], [2.62, 6.47, 4.57], [1.94, 0.76, 6.42], [4.68, 2.76, 7.04], [7.1, 6.31, 2.73], [7.97, 1.02, 7.45], [3.01, 5.61, 7.72], [3.94, 8.46, 2.01]]}}, "density": {"method": "The volume that VASP's r²SCAN+rVV10 gave after the learned potential's quench.", "known_error": "It was 4% from the measured density (root mean square) in 45 oxide glasses and dense films.", "g_per_cm3": 5.26}, "thermal_conductivity": {"method": "Calculated by the harmonic theory of Allen and Feldman, in r²SCAN+rVV10 without spin, by our plane-wave PAW DFT code. That relaxed the cell's atoms again at its volume, to 0.003 eV/Å, and found its force constants by perturbation theory, at 500 eV and Γ. They were interpolated to 4×4×4 wavevectors, with the long-ranged forces of the Born charges. A mode's diffusivity sums its couplings to the others by the heat flux, and we gave that sum's delta function a Gaussian's standard deviation of 1.2 meV, which is four spacings of the lower half of the modes. The modes have Bose–Einstein statistics, and the structure is frozen at every temperature. Anharmonicity, the long free paths of sound waves, any electrons' heat and a film's interfaces are left out.", "known_error": "It usually reads low, and it failed its check on films. For about 55 bulk oxide glasses at room temperature, it gave a median 0.8 of the measured value, and 0.65 to 1.1 for eight in ten. About a quarter of those were measured as diffusivities, which we multiplied by our own heat capacities. For 19 oxide and nitride films the median was 0.8 too, but that range was 0.5 to 1.6, and it predicted the changes between one laboratory's films no better than assuming none. In–Zn and In–Ga–Zn oxides read 0.45 to 0.75, and no oxide of Hf or Zr could be checked. Other temperatures are nearly unchecked, and the cold values can be much lower still, as Si₃N₄'s was at 100 K.", "at_300_k_w_per_m_k": 0.655, "along_x_y_and_z_at_300_k_w_per_m_k": [0.678, 0.593, 0.692], "by_temperature_w_per_m_k": {"100 K": 0.35, "150 K": 0.465, "200 K": 0.546, "250 K": 0.608, "300 K": 0.655, "400 K": 0.718, "500 K": 0.757, "600 K": 0.781}}, "dielectric_response": {"method": "Perturbation theory in r²SCAN+rVV10 by our DFT code, on a shifted 2×2×2 mesh, with the ions' part from the harmonic modes at Γ. One soft mode can dominate that part in a cell.", "known_error": "These weren't themselves checked against measurements. In 356 oxide cells both constants were a median 2% above those of a method in VASP, whose static constant erred by about 25% against measured oxides. That one was 1.6 to 1.8 times too high for five of nine films with much La or Zr, and only 0.4 to 0.6 of the four highest measured constants, those of Nb₂O₅, SrTa₂O₆, LaLuO₃ and a bismuth borate.", "electronic_dielectric_constant": 3.75, "static_dielectric_constant": 12.7, "mean_born_charges_e": {"Ga": 3.26, "O": -2.19, "Si": 3.59, "Ta": 5.81, "Ti": 4.4}}, "run_times": ["r²SCAN+rVV10 relaxation, perturbation theory with a field and Allen–Feldman sums in our DFT code (101 atoms): 579 s on 16 vCPUs (AMD EPYC)."]}